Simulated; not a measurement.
{"defect": "a vacancy of O", "passivant": "2 La in place of 2 Hf beside it", "place": "1.1 Å into the amorphous HfO₂ from interface 1, monolayer MoS₂ under amorphous HfO₂", "stack": "amorphous HfO₂ on monolayer MoS₂", "series": ["the passivants of one O vacancy (at O160, a vacancy of O) in a stack of amorphous HfO₂ on monolayer MoS₂, by the passivant", "2 La in place of 2 Hf beside it, at the vacancy that O160 leaves in a stack of amorphous HfO₂ on monolayer MoS₂, and in stacks of the same bonding, by the sheet's metal"], "model": "The clean cell has 198 atoms and is 12.7 × 11.0 Å in the plane. It repeats 6 Å of monolayer MoS₂ and 13 Å of amorphous HfO₂, with no vacuum. The periodic stack alternates unstrained monolayer MoS₂ with amorphous HfO₂, whose outermost O atoms are 11 Å apart, across van der Waals gaps. One S atom has a weak bond of 2.9 Å to an exposed Hf. The oxide's faces have 2.9 hydroxyl groups per nm². The oxide was melted and quenched alone, between flat walls, on the learned potential NEP89, and then annealed on the learned potential PET-MAD, while a restraint kept the film from polarising along the normal. This one was chosen from 8 that r²SCAN+rVV10 relaxed, by their energies, gaps, built-in fields and odd coordinations. r²SCAN+rVV10 aged it by keeping whichever of 252 local disturbances lowered it without ordering the glass further, and relaxed its atoms and its period. It is one model of many possible local structures.", "method": "Plane-wave PAW DFT in our DFT code, with waves that fade out about a cutoff of 510 eV and end at 561, the one k-point (¼, ¼, ¼) and 0.01 eV of Gaussian smearing. The meta-GGA r²SCAN and the screened hybrid HSE06 each relaxed all the atoms, at a fixed lattice. In this stack r²SCAN has rVV10 and HSE06 has D3(BJ), and the others have no dispersion. In the model that corrects for periodic images, the sheet has its bulk crystal's permittivities over one layer's spacing, and a further 0.6 Å of vacuum, with smoothed edges, parts it from the insulator on each side. That width was fitted to the far atoms' potentials in 58 charged states of such stacks with glasses, and in five with h-BN. The learned potential PET-MAD, which knows no charge, relaxed 58 starts of the bare defect and 58 with the passivant, and proposed their forms. Rough neutral single points, and then the relaxed states' orbitals, suggested which charges could be stable with the Fermi level between about -0.8 and 3.7 eV on HSE06's scale below. No charge past ±4 was tried, nor past ±2 in a cell that differs from the clean one only by an O atom or an added H. r²SCAN relaxed the likeliest forms, and any that were built by rule, with the charge +2, +1 or 0 when bare and +4, +2, +1 or 0 with the passivant. In each charge that the bare defect or the passivated one held, it also relaxed any new form among the lowest two that another learned potential found from those forms and 32 or more distortions. For the bare and the passivated defect that search had two rounds, whose starts and forms are counted together, repeats included. The second had more and other distortions, and handed up to twice as many forms to r²SCAN. HSE06 relaxed the lowest of them, and further starts. Each charge's lowest state was then solved again with a free spin and a search for lower electronic states. A charge counts only if it stays at the defect, and its periodic images are removed by this study's own solution of Komsa and Pasquarello's model for layered dielectrics. The single points are only of the charges that HSE06 holds. So small a cell can't show a shallow level. A layer's band edges are calculated apart, in the same functional on a k-mesh, and lined up by the potential at its inner atoms. They are the bulk material's, and lack a thin layer's confinement, though a monolayer's are those of the lone sheet. A crystal's have r²SCAN's shift from spin–orbit coupling, which nothing else has, and a glass's lie in the tails of its bands. No energy has vibrations or temperature.", "known_errors": "Against 10 measured activation energies of H₂'s reaction with dangling bonds and of the H's loss, with zero-point terms, HSE06 was 0.35 eV off on average (16% of their size). That missed our marks, but beat predicting no change between like cases. The others' mean misses were: HISS 0.36 eV (17%), r²SCAN 0.39 eV (18%). At the Si and Ge of a channel, its barriers counted from H₂ in the gas were on average 0.33 eV too low (21%), and its energies to free an H atom 0.48 eV too high (18%). Some of the measured barriers count from H₂ dissolved in the oxide, which could move that first error by 0.1 eV (6%) either way. Those are all in Si, SiGe, SiC or SiO₂, and no other material's, passivant's or step's energy was checked. r²SCAN's anharmonic X–H stretches were on average 2.6% from 12 measured ones, some of them on free surfaces. That failed our check, as it did no better between like cases than predicting no change. Against 10 measured levels of dangling bonds at Si and SiC under SiO₂, HSE06 was 0.58 eV off on average (28% of the gap). That failed our check, as it did no better between like cases than predicting no change. On Si its +1/0 levels were on average 0.31 eV too low (28%), and its 0/−1 levels 0.13 eV too high (12%). On SiC those of a C adatom over a second-layer C, which may not be the measured centre, were 2.01 eV too high (62%). Against 46 measured levels of main-group defects in bulk crystals, placed in the middle of such stacks' channels, HSE06 gave a value for 43, and was 0.13 eV off on average (7% of the gap). That missed our marks, but beat predicting no change between like cases. Against 24 measured levels of transition metals placed likewise, HSE06 was 0.18 eV off on average (13% of the gap). That passed our check. Against 9 measured levels in insulators, which are less surely assigned, HSE06 gave a value for 7, and was 0.54 eV off on average (8% of the insulator's calculated gap), mostly too low. That missed our marks, but beat predicting no change between like cases. Against 36 measured valence offsets at insulators, HSE06 was 0.73 eV off on average (36% of their size), mostly too low. That missed our marks, but beat predicting no change between like cases. HSE06's isotropic hyperfine couplings were a median of 22% from 9 measured ones. That missed our marks, but beat predicting no change between like cases. A 4×4 k-mesh moved r²SCAN's formation energies of seven defects by up to 0.03 eV (about 1%) in a stack on Si that is 12 Å wide, and a Si vacancy's by 0.18 eV (about 5%) in one of 11 Å. The search for forms had one round unless the method says two, and it can miss a lower one, above all in a glass. After one round, a harder search put some charge over 0.1 eV lower in r²SCAN in 18 of 70 random defects, by 0.55 eV on average (19% of those formation energies) and up to 1.3. After two, a third round did so in 8 of 50 others, by 0.47 eV on average (23% of those formation energies) and up to 1.0. A state with fewer than two unpaired electrons had our DFT code's light search for lower electronic states, and its standard one lowered none of 180 such states. In 139 defects, VASP's r²SCAN levels on the same structures differed by 0.02 eV on average (0.8% of the first layer's HSE06 gap). In 73 cases drawn at random, a wider search from another seed found a passivated form over 0.1 eV lower in r²SCAN for 21, by up to 3.44 eV (74% of its binding energy). In 69 cases, VASP's r²SCAN binding energy on the same structures differed by 0.03 eV on average (0.5%).", "notes": ["Where a charge has rebonded, that goes into its binding and reaction energies too.", "Bare: In HSE06's charge +2 every held start rebonded, so that the defect left the site at which it was made, or spread into the glass. A level to a charge that stayed includes that rearrangement, which needn't be undone when the carrier returns.", "Bare: In HSE06's charge 0 a neighbouring S has moved into the vacant site and left its own, which makes another defect. So a level between such a charge and another joins two different defects.", "Bare: In HSE06's charge 0 the whole sheet has slid along the film, as only so small a cell allows. That is in its energy.", "Bare: No vacancy was annealed. An ionic glass can close up around an ionised one, so charge +2 may reach lower forms, which would raise its levels. In two bulk cells of amorphous IGZO, anneals gained 0.5 to 0.9 eV, though much of that may have been the glass's own ageing.", "Bare: The defect may have further levels in its own layer's wider gap, since a charge whose orbital lies in the bands of monolayer MoS₂ can't be kept on it here.", "Bare: At a level outside the gap of monolayer MoS₂, one of the two charges would in time give its carrier to those bands. It stays at the defect here, since this thin cell's gap is wider or its own atoms hold it.", "With the passivant: In HSE06's charge +1 every held start rebonded, so that the defect left the site at which it was made, or spread into the glass. A level to a charge that stayed includes that rearrangement, which needn't be undone when the carrier returns.", "With the passivant: In r²SCAN charge +2 lies 1.17 eV lower, by its relaxation alone, once the defect has moved to a site nearby, which isn't counted here.", "With the passivant: In r²SCAN charge 0 lies 0.30 eV lower, by its relaxation alone, once the defect has moved to a site nearby, which isn't counted here.", "With the passivant: In HSE06's charge +1 the whole sheet has slid along the film, as only so small a cell allows. That is in its energy.", "With the passivant: In HSE06's charge +2 the stack's own anions have bonded to each other (O143–O174), which takes two holes. A level that makes such a bond may be the stack's own, and the search reaches it beside only some defects.", "With the passivant: The defect may have further levels in its own layer's wider gap, since a charge whose orbital lies in the bands of monolayer MoS₂ can't be kept on it here.", "Bare: In HSE06's charge 0 the atoms that have moved or rebonded reach nearly or right across the cell, so that form may need its own periodic images. "], "conventions": "Edges, levels and orbitals count from each functional's own valence edge of monolayer MoS₂, where that layer comes nearest to the bare defect. A built-in field makes that edge vary with depth, which moves any energy that changes the charge. A binding energy is what it takes to remove the passivant, and a reaction energy is negative where passivation gives energy off. A solid element has its r²SCAN structure, a dense k-mesh, and no spin unless it's Cr, Mn, Fe, Co or Ni. A hybrid's energy for a metal is a doubtful zero, as the program often warned there of an unstable state, and its search lowered Co and Ni by 0.1 to 0.3 eV an atom. An energy at an edge or at mid-gap has the Fermi level there in monolayer MoS₂, and each defect in its lowest held charge. Atoms keep their numbers in the clean stack, added ones follow those, and z runs across the layers. Each near atom is at its periodic image nearest the defect, so a bond may cross the cell's edge. An IAO charge is an atom's charge in our DFT code's intrinsic atomic orbitals.", "band_edges_eV": {"HSE06": {"monolayer MoS₂": {"valence": 0.0, "conduction": 2.12}, "amorphous HfO₂": {"valence": -0.83, "conduction": 4.73}}, "HISS": {"monolayer MoS₂": {"valence": 0.0, "conduction": 2.14}, "amorphous HfO₂": {"valence": -1.26, "conduction": 5.1}}, "TASK": {"monolayer MoS₂": {"valence": 0.0, "conduction": 1.76}, "amorphous HfO₂": {"valence": -0.36, "conduction": 4.95}}, "r²SCAN": {"monolayer MoS₂": {"valence": 0.0, "conduction": 1.73}, "amorphous HfO₂": {"valence": -0.42, "conduction": 3.99}}}, "reaction_energy_at_mid-gap_eV": {"exchanging atoms with double hcp La and hcp Hf": {"HSE06": 2.22, "HISS": 3.25, "r²SCAN": 2.19}}, "effect on the gap of monolayer MoS₂": {"bare, it has the charge +2 across the gap, as a fixed charge or an ionised donor; with the passivant, it has a deep level in the gap, with a charge that has rebonded": ["HSE06", "TASK", "r²SCAN"], "bare, it has the charge +2 across the gap, as a fixed charge or an ionised donor; with the passivant, it has a deep level in the gap": ["HISS"]}, "lowest_held_charges_as_the_Fermi_level_rises_through_that_gap": {"bare": {"HSE06": ["+2"], "HISS": ["+2"], "TASK": ["+2"], "r²SCAN": ["+2"]}, "passivated": {"HSE06": ["+2", "+1", "0"], "HISS": ["+2", "0"], "TASK": ["+1", "0"], "r²SCAN": ["+1", "0"]}}, "charge_transition_levels_eV": {"bare": {"+2/0": {"HSE06": 3.26, "TASK": 2.93, "r²SCAN": 2.67}}, "passivated": {"+2/+1": {"HSE06": 0.49, "HISS": 0.78, "TASK": -0.4, "r²SCAN": -0.05}, "+1/0": {"HSE06": 0.54, "HISS": 0.36, "TASK": 0.83, "r²SCAN": 0.26}}}, "agreement_of_the_functionals": {"all_give_the_reaction_with_the_elements_one_sign": true}, "bare_at_mid-gap_in_HSE06": [{"charge": "+2", "net_spin_moment_mu_B": 0, "atoms": [{"atom": "Hf69", "bonds_angstrom": {"O129": 1.959, "O190": 2.096, "O95": 2.114, "O124": 2.138, "O178": 2.187, "O166": 2.296}, "iao_charge": 1.61, "iao_charge_in_the_clean_stack": 1.56}, {"atom": "Hf75", "bonds_angstrom": {"O128": 1.949, "O166": 2.024, "O143": 2.033, "O95": 2.09, "O139": 2.105, "O132": 2.694}, "iao_charge": 1.52, "iao_charge_in_the_clean_stack": 1.46}, {"atom": "Hf52", "bonds_angstrom": {"O186": 2.05, "O174": 2.057, "O108": 2.079, "O168": 2.123, "O143": 2.133, "O159": 2.182}, "iao_charge": 1.58, "iao_charge_in_the_clean_stack": 1.61}, {"atom": "O95", "bonds_angstrom": {"Hf75": 2.09, "Hf69": 2.114, "Hf77": 2.18}, "bond_angles_degrees": [102.2, 107.4, 144.3], "iao_charge": -0.8, "iao_charge_in_the_clean_stack": -0.81}, {"atom": "Hf74", "bonds_angstrom": {"O99": 1.935, "O139": 1.972, "O144": 2.049, "O162": 2.068, "O98": 2.107}, "iao_charge": 1.55, "iao_charge_in_the_clean_stack": 1.54}, {"atom": "O143", "bonds_angstrom": {"Hf75": 2.033, "Hf67": 2.112, "Hf52": 2.133}, "bond_angles_degrees": [101.4, 121.4, 137.1], "iao_charge": -0.79, "iao_charge_in_the_clean_stack": -0.79}], "distances_across_the_defect_angstrom": {"Hf69–Hf75": 3.39}, "new_bonds_angstrom": {"Hf52–O143": 2.13, "Hf69–O95": 2.11, "Hf75–O132": 2.69}, "broken_bonds_angstrom": {"Hf52–O95": 3.86, "Hf74–O143": 3.5}, "largest_move_of_a_host_atom_angstrom": {"within 5 Å": 1.63, "beyond": 0.58}, "included_correction_for_periodic_images_eV": 0.22}], "passivated_in_HSE06": [{"charge": "+2", "net_spin_moment_mu_B": 0, "atoms": [{"atom": "La199", "bonds_angstrom": {"O129": 2.278, "O190": 2.356, "O178": 2.389, "O124": 2.459, "O166": 2.637, "O95": 2.643}, "iao_charge": 1.17}, {"atom": "La200", "bonds_angstrom": {"O128": 2.169, "O166": 2.34, "O139": 2.355, "O132": 2.394, "O99": 2.557, "O95": 2.685, "O143": 2.98}, "iao_charge": 1.0}, {"atom": "Hf50", "bonds_angstrom": {"O106": 2.041, "O118": 2.043, "O152": 2.054, "O179": 2.063, "O107": 2.13, "O134": 2.184}, "iao_charge": 1.51, "iao_charge_in_the_clean_stack": 1.5}, {"atom": "O151", "bonds_angstrom": {"Hf85": 2.004, "Hf71": 2.067, "Hf65": 2.144}, "bond_angles_degrees": [99.6, 115.6, 144.4], "iao_charge": -0.72, "iao_charge_in_the_clean_stack": -0.74}, {"atom": "Hf52", "bonds_angstrom": {"O108": 2.066, "O159": 2.104, "O168": 2.122, "O95": 2.125, "O186": 2.221, "O143": 2.232}, "iao_charge": 1.67, "iao_charge_in_the_clean_stack": 1.61}, {"atom": "O174", "bonds_angstrom": {"O143": 1.433, "Hf67": 2.175, "Hf65": 2.279, "Hf92": 2.323}, "bond_angles_degrees": [69.5, 100.4, 101.8, 102.9, 129.0, 129.1], "iao_charge": -0.41, "iao_charge_in_the_clean_stack": -0.8}, {"atom": "Hf73", "bonds_angstrom": {"O178": 1.975, "O105": 2.029, "O124": 2.05, "O170": 2.054, "O157": 2.103, "O137": 2.581}, "iao_charge": 1.54, "iao_charge_in_the_clean_stack": 1.51}, {"atom": "O141", "bonds_angstrom": {"Hf58": 2.029, "Hf79": 2.074, "Hf63": 2.236}, "bond_angles_degrees": [102.6, 105.0, 149.2], "iao_charge": -0.78, "iao_charge_in_the_clean_stack": -0.83}], "new_bonds_angstrom": {"Hf52–O143": 2.23, "Hf73–O137": 2.58, "Hf89–O166": 2.25, "Hf93–O130": 2.37, "O95–La199": 2.64, "O95–La200": 2.68, "O99–La200": 2.56, "O124–La199": 2.46, "O128–La200": 2.17, "O129–La199": 2.28, "O132–La200": 2.39, "O139–La200": 2.35, "O143–O174": 1.43, "O143–La200": 2.98, "O166–La199": 2.64, "O166–La200": 2.34, "O178–La199": 2.39, "O190–La199": 2.36}, "broken_bonds_angstrom": {"Hf50–O151": 3.02, "Hf52–O174": 3.0, "Hf73–O141": 3.23, "Hf74–O143": 3.65}, "largest_move_of_a_host_atom_angstrom": {"within 5 Å": 1.51, "beyond": 0.68}, "included_correction_for_periodic_images_eV": 0.29}, {"charge": "+1", "net_spin_moment_mu_B": 1, "atoms": [{"atom": "La199", "bonds_angstrom": {"O95": 2.321, "O129": 2.364, "O190": 2.372, "O124": 2.455, "O178": 2.508, "O166": 2.634}, "iao_charge": 1.13}, {"atom": "La200", "bonds_angstrom": {"O139": 2.345, "O166": 2.358, "O95": 2.379, "O143": 2.487, "O99": 2.541, "O128": 2.549, "O132": 2.636}, "iao_charge": 1.07}, {"atom": "O128", "bonds_angstrom": {"Hf70": 2.024, "S30": 2.128, "La200": 2.549}, "bond_angles_degrees": [105.0, 105.5, 127.8], "iao_charge": -0.69, "iao_charge_in_the_clean_stack": -0.75}, {"atom": "S30", "bonds_angstrom": {"O128": 2.128, "Mo41": 2.359, "Mo29": 2.384, "Mo1": 2.386}, "bond_angles_degrees": [83.6, 83.8, 84.5, 111.2, 127.7, 145.0], "iao_charge": 0.06, "iao_charge_in_the_clean_stack": -0.22}, {"atom": "Hf70", "bonds_angstrom": {"O127": 1.906, "O126": 1.951, "O128": 2.024, "O137": 2.082, "O155": 2.373}, "iao_charge": 1.48, "iao_charge_in_the_clean_stack": 1.49}, {"atom": "Hf52", "bonds_angstrom": {"O174": 2.02, "O108": 2.067, "O186": 2.068, "O168": 2.118, "O159": 2.167, "O143": 2.185}, "iao_charge": 1.57, "iao_charge_in_the_clean_stack": 1.61}, {"atom": "O95", "bonds_angstrom": {"Hf77": 2.006, "La199": 2.321, "La200": 2.379}, "bond_angles_degrees": [107.1, 109.5, 135.5], "iao_charge": -0.73, "iao_charge_in_the_clean_stack": -0.81}, {"atom": "Hf73", "bonds_angstrom": {"O178": 1.976, "O105": 2.013, "O124": 2.058, "O157": 2.079, "O170": 2.08, "O137": 2.528}, "iao_charge": 1.52, "iao_charge_in_the_clean_stack": 1.51}], "new_bonds_angstrom": {"S30–O128": 2.13, "Hf52–O143": 2.19, "Hf73–O137": 2.53, "Hf83–O143": 2.43, "Hf89–O166": 2.18, "Hf93–O130": 2.41, "O95–La199": 2.32, "O95–La200": 2.38, "O99–La200": 2.54, "O124–La199": 2.46, "O128–La200": 2.55, "O129–La199": 2.36, "O132–La200": 2.64, "O139–La200": 2.35, "O143–La200": 2.49, "O166–La199": 2.63, "O166–La200": 2.36, "O178–La199": 2.51, "O190–La199": 2.37}, "broken_bonds_angstrom": {"S30–Hf70": 3.29, "Hf52–O95": 4.08, "Hf73–O141": 3.34, "Hf74–O143": 4.11, "Hf79–O169": 2.86, "Hf92–O174": 3.11}, "largest_move_of_a_host_atom_angstrom": {"within 5 Å": 1.9, "beyond": 0.89}, "hirshfeld_spins": {"O128": 0.45, "S30": 0.22, "Mo1": 0.1}, "hyperfine_couplings_MHz": [{"atom": "S30", "isotope": "S-33", "isotropic": 290.4, "principal_values": [267.6, 271.6, 331.9]}, {"atom": "O128", "isotope": "O-17", "isotropic": -110.3, "principal_values": [-261.7, -35.2, -34.1]}, {"atom": "Mo1", "isotope": "Mo-95", "isotropic": -22.5, "principal_values": [-31.6, -22.0, -14.0]}, {"atom": "La200", "isotope": "La-139", "isotropic": 7.0, "principal_values": [-0.4, 0.1, 21.3]}], "localised_orbitals": [{"eV": 1.19, "spin": "down", "filling": 0.0, "share_on_the_near_atoms": 0.36, "largest_shares": {"O128": 0.31, "S30": 0.17, "Mo1": 0.08}}], "included_correction_for_periodic_images_eV": 0.09}, {"charge": "0", "net_spin_moment_mu_B": 0, "atoms": [{"atom": "La199", "bonds_angstrom": {"O129": 2.224, "O124": 2.402, "O190": 2.411, "O178": 2.438, "O95": 2.56, "O166": 2.591}, "iao_charge": 1.12}, {"atom": "La200", "bonds_angstrom": {"O143": 2.297, "O166": 2.362, "O139": 2.418, "O99": 2.446, "O128": 2.448, "O132": 2.504, "O95": 2.968, "O127": 3.11}, "iao_charge": 1.07}, {"atom": "Hf50", "bonds_angstrom": {"O118": 2.03, "O106": 2.046, "O179": 2.049, "O152": 2.067, "O107": 2.099, "O134": 2.206}, "iao_charge": 1.49, "iao_charge_in_the_clean_stack": 1.5}, {"atom": "O151", "bonds_angstrom": {"Hf85": 1.987, "Hf71": 2.081, "Hf65": 2.219}, "bond_angles_degrees": [97.4, 119.7, 142.8], "iao_charge": -0.74, "iao_charge_in_the_clean_stack": -0.74}, {"atom": "Hf59", "bonds_angstrom": {"O167": 2.106, "O128": 2.112, "O113": 2.113, "O99": 2.113, "O120": 2.151, "O132": 2.205, "O180": 2.294}, "iao_charge": 1.55, "iao_charge_in_the_clean_stack": 1.55}, {"atom": "O155", "bonds_angstrom": {"H191": 0.963, "Hf53": 2.102, "Hf70": 2.308}, "bond_angles_degrees": [103.9, 111.1, 124.5], "iao_charge": -0.81, "iao_charge_in_the_clean_stack": -0.85}, {"atom": "Hf73", "bonds_angstrom": {"O178": 1.976, "O105": 1.994, "O124": 2.047, "O170": 2.058, "O157": 2.103, "O137": 2.685}, "iao_charge": 1.53, "iao_charge_in_the_clean_stack": 1.51}, {"atom": "O141", "bonds_angstrom": {"Hf58": 2.086, "Hf79": 2.113, "Hf63": 2.115}, "bond_angles_degrees": [103.9, 105.3, 147.5], "iao_charge": -0.79, "iao_charge_in_the_clean_stack": -0.83}], "new_bonds_angstrom": {"Hf52–O143": 1.97, "Hf58–O159": 2.38, "Hf59–O128": 2.11, "Hf73–O137": 2.68, "Hf89–O166": 2.15, "Hf93–O130": 2.31, "O95–La199": 2.56, "O95–La200": 2.97, "O99–La200": 2.45, "O124–La199": 2.4, "O127–La200": 3.11, "O128–La200": 2.45, "O129–La199": 2.22, "O132–La200": 2.5, "O139–La200": 2.42, "O143–La200": 2.3, "O166–La199": 2.59, "O166–La200": 2.36, "O178–La199": 2.44, "O190–La199": 2.41}, "broken_bonds_angstrom": {"Hf50–O151": 3.04, "Hf59–O155": 3.57, "Hf73–O141": 3.2, "Hf74–O143": 3.21, "Hf79–O169": 2.87, "Hf89–O98": 3.3}, "largest_move_of_a_host_atom_angstrom": {"within 5 Å": 2.02, "beyond": 0.76}, "included_correction_for_periodic_images_eV": -0.07, "near_atoms_angstrom": {"La199": [1.19, -1.22, 0.18], "O95": [1.03, 1.06, 1.32], "O166": [-1.14, -1.05, 1.29], "La200": [-1.84, 1.08, 0.57], "O139": [-0.49, 2.9, -0.29], "O129": [1.24, -1.83, 2.32], "Hf77": [1.53, 2.83, 0.3], "O190": [-0.11, -3.24, -0.06], "O127": [-2.86, -1.54, -0.75], "O143": [-1.0, 2.07, 2.46], "S2": [-0.64, -0.42, -3.29], "O124": [3.53, -0.79, -0.14], "O183": [3.26, 2.02, -0.24], "O178": [2.56, -3.22, -0.06], "S10": [0.97, 2.33, -3.31], "S7": [2.54, -0.42, -3.35], "O132": [-3.27, 1.25, 2.61], "O128": [-4.25, 1.07, 0.14], "O99": [-3.15, 3.15, 0.52], "Hf70": [-4.62, -0.72, -0.42], "Hf53": [4.6, 0.79, 0.54], "Hf74": [-1.69, 4.4, 0.36], "Hf73": [4.33, -2.56, 0.52], "Hf63": [1.56, -4.8, 0.71], "O105": [3.89, -2.5, 2.46], "Hf59": [-4.82, 2.47, 1.62], "O157": [5.68, -1.17, 1.34], "O155": [6.17, 0.52, -0.84], "O137": [-5.92, -2.35, -0.59], "O120": [5.73, 2.48, 1.41], "O113": [-4.22, 3.42, 3.41], "H191": [-6.19, 1.36, -1.15], "Hf58": [2.92, 4.74, 3.39], "O141": [3.39, -5.45, 1.52], "O180": [-5.82, 0.92, 2.99], "O170": [5.65, -4.13, 0.68], "O167": [-5.31, 4.5, 1.37], "O118": [3.54, -4.42, 4.43], "Hf79": [5.36, 4.85, 1.17], "O107": [2.01, 4.64, 5.33], "Hf65": [0.03, 4.17, 6.05], "Hf71": [2.85, 2.62, 6.37], "O106": [1.81, -3.81, 6.87], "O151": [1.59, 3.75, 7.58], "O179": [4.27, 4.1, 6.34], "Hf50": [3.33, -5.07, 6.34], "O134": [5.47, -4.57, 6.48], "O152": [3.48, -5.08, 8.4], "Hf85": [2.04, 4.02, 9.49]}}], "higher_forms_with_the_passivant": {"charge 0": {"r²SCAN": [{"eV_higher": 0.19, "net_spin_moment_mu_B": 0, "new_bonds_angstrom": {"Hf58–O159": 2.46, "Hf73–O137": 2.52, "Hf89–O166": 2.19, "Hf93–O130": 2.37, "O95–La199": 2.53, "O95–La200": 2.7, "O99–La200": 2.58, "O124–La199": 2.45, "O128–La200": 2.24, "O129–La199": 2.25, "O132–La200": 2.55, "O139–La200": 2.41, "O143–La200": 2.33, "O166–La199": 2.67, "O166–La200": 2.38, "O178–La199": 2.44, "O190–La199": 2.4}, "broken_bonds_angstrom": {"Hf50–O151": 3.06, "Hf73–O141": 3.3, "Hf74–O143": 3.56}}]}}, "charges_tried_and_not_held_with_the_passivant": {"r²SCAN": {"+4": "a hole lay in the stack's own filled states, wholly or in part"}}, "run_times": ["r²SCAN relaxation in our DFT code, 9 runs (197 to 198 atoms): 98 to 1,259 s each on 16 vCPUs (AMD EPYC).", "search of the defect's forms with the learned potential PET-MAD, 4 runs (197 atoms): 145 to 454 s each on 16 vCPUs (AMD EPYC, Intel Xeon).", "r²SCAN single point with a search for lower states in our DFT code, 3 runs (197 to 198 atoms): 433 to 791 s each on 16 vCPUs (AMD EPYC).", "r²SCAN rough single points on the proposed forms in our DFT code, 7 runs (197 atoms): 27 to 215 s each on 16 vCPUs (AMD EPYC, AMD EPYC 9755, Intel Xeon 6975P-C).", "relaxations with a learned potential, and not DFT, 9 runs (197 atoms): 6 to 21 s each on one shared H100.", "HSE06 relaxation in our DFT code, 3 runs (197 to 198 atoms): 648 to 1,889 s each on 16 vCPUs (AMD EPYC).", "HSE06 single point with a search for lower states in our DFT code, 3 runs (197 to 198 atoms): 58 to 70 s each on one H200.", "HSE06 relaxation in our DFT code, 2 runs (197 atoms): 26 to 103 s each on one H200.", "HISS single point with a search for lower states in our DFT code, 2 runs (197 atoms): 81 to 287 s each on one H200.", "HISS single point with a search for lower states in our DFT code, 4 runs (197 to 198 atoms): 81 to 107 s each on one H100.", "TASK single point with a search for lower states in our DFT code, 3 runs (197 to 198 atoms): 451 to 1,059 s each on 16 vCPUs (AMD EPYC).", "r²SCAN relaxation in our DFT code, 22 runs (197 to 198 atoms): 15 to 46 s each on one H100.", "r²SCAN single point with a search for lower states in our DFT code, 5 runs (197 atoms): 16 to 33 s each on one H100.", "HSE06 relaxation in our DFT code, 5 runs (197 atoms): 24 to 48 s each on one H100.", "HSE06 single point with a search for lower states in our DFT code, 3 runs (197 atoms): 56 to 58 s each on one H100.", "TASK single point with a search for lower states in our DFT code, 3 runs (197 atoms): 18 to 29 s each on one H100."]}